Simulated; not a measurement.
{"formula": "La2Zn2Ge", "space_group": "C2/m", "property": "plasma frequency and Fermi velocity", "method": {"name": "r²SCAN", "program": "The DFT code and BoltzTraP2 26.3.1", "known_error": "In our tests on 28 metals, its plasma frequencies missed the measured ones by 13% in the median and were mostly too high, most of all in the magnets Fe and FeSn, at 1.7 and 2.6 times the measured."}, "notes": ["BoltzTraP2 interpolated the bands from 684 irreducible k-points. The sums over the Fermi surface are at 300 K, without spin–orbit coupling. The plasma frequency is Drude's, unscreened. All electrons are taken to have one mean free path λ, which isn't calculated. Correlations that make electrons heavier are left out."], "caution": "The crystal's structure or ground state is in some doubt; see the notes after the results.", "values": {"plasma_frequency_eV": 1.52, "rms_fermi_velocity_1e5_m_per_s": 2.87, "resistivity_times_mean_free_path_1e-16_ohm_m2": 66.8, "lowest_plasma_frequency_eV": 1.33, "highest_plasma_frequency_eV": 1.72, "resistivity_times_mean_free_path_along_best_axis_1e-16_ohm_m2": 54.0, "resistivity_times_mean_free_path_along_worst_axis_1e-16_ohm_m2": 83.3}, "structure": {"cell": {"a": 11.277, "b": 4.542, "c": 10.187, "beta": 114.27}, "sites": [["La", "4i", 0.0894, 0, 0.3699], ["La", "4i", 0.1728, 0, 0.0447], ["Zn", "4i", 0.398, 0, 0.3685], ["Zn", "4i", 0.4809, 0, 0.8654], ["Ge", "4i", 0.235, 0, 0.707]], "relaxed_in": "r²SCAN", "starting_structure": "a calculated one from the Alexandria database"}, "ground_state": {"method": "r²SCAN", "program": "dft", "energy_above_hull_meV_per_atom": 115, "magnetic_order": "none"}, "notes_on_the_results": {"notes": ["The plasma frequency is 1.72 eV at 19° from a, 1.47 along b and 1.33 at 19° from the normal to the ab plane, with a root mean square of 1.52. On their own k-mesh, these sums have 0.26 states per eV and atom at the Fermi level.", "The resistivity times λ is 54.0 × 10⁻¹⁶ Ω m² at 13° from a, 69.3 along b and 83.3 at 13° from the normal to the ab plane, with a harmonic mean of 66.8.", "The remaining notes are on the crystal's structure and ground state.", "Started from a learned potential's guess instead, DFT relaxes the crystal into another form, with space group C2/m and 25.27 Å³ per atom, which is 41 meV per atom lower, and which the energy above the hull doesn't count."]}, "run_times": {"this_property": ["r²SCAN single point with band energies, 5 runs (10 atoms, 240 k-points): from 17 s (bands at 94 k-points) to 49 s (bands at 684 k-points) on 16 vCPUs (Intel Xeon), summing to 2.9 min.", "BoltzTraP2, band interpolation and Boltzmann transport, 3 runs (10 atoms, 6 bands): from 4 s (94 irreducible k-points) to 5 s (684 irreducible k-points) on 4 vCPUs (AMD EPYC), summing to 13 s.", "Together these used 48 vCPU-minutes."]}}